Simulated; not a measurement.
{"formula": "CuGaSe2", "space_group": "I-42d", "property": "the elastic constants, and the bulk, shear and Young's moduli", "method": {"name": "small strains, starting from the crystal as relaxed in MS2", "program": "VASP 6.6.1", "run_in": "MS2", "as_run": ["VASP strained the relaxed crystal, in MS2."], "in_general": "The cell is strained slightly along each independent direction, its atoms are relaxed, and the elastic constants are read from the stresses, in the ground state's own method and magnetic order. The moduli are Hill's means for a dense polycrystal at 0 K. They say how a perfect crystal gives at first, and nothing of when it yields or breaks. Our DFT code, VASP or ABINIT gives the forces and stresses, and our own scripts fit the constants to them. Outside our DFT code they also relax the atoms, and they correct VASP's stress for its cutoff."}, "notes": ["VASP strained the relaxed crystal, in MS2."], "structure": {"cell": {"a": 5.592, "c": 11.088}, "sites": [["Cu", "4a", 0, 0, 0], ["Ga", "4b", 0, 0, 0.5], ["Se", "8d", 0.2447, 0.25, 0.125]], "relaxed_in": "MS2", "starting_structure": "a measured one from the Crystallography Open Database"}, "values": {"bulk_modulus_in_GPa": 69, "shear_modulus_in_GPa": 31, "Young's_modulus_in_GPa": 81}, "notes_on_the_results": {"notes": ["Elastic constants in GPa (atoms relaxed under strains of about 1%, x along a and y in the plane of a and b): C₁₁ = 94.5, C₁₂ = 55.8, C₁₃ = 56.5, C₃₃ = 95.5, C₄₄ = 42.0, C₆₆ = 42.6.", "A polycrystal, by Hill's mean: bulk modulus 69.1 GPa, shear modulus 30.8 GPa, Young's modulus 80.5 GPa, Poisson's ratio 0.31."]}, "run_times": {"this_calculation": ["The learned potential PET-OMat, finite-difference Hessian to precondition DFT's relaxation, 4 runs (8 atoms): 15 to 16 s each on 4 vCPUs (AMD EPYC), summing to 62 s.", "VASP, MS2 relaxation in a fixed cell for the elastic constants, 4 runs (8 atoms, 12×12×12 k-mesh, 3 steps): 12 to 43 min each on 32 vCPUs, summing to 87 min.", "Together these used 47 vCPU-hours."]}}